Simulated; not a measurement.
{"formula": "La2Ir2Sn", "space_group": "Immm", "property": "relaxed structure and formation energy", "method": {"name": "r²SCAN", "program": "our DFT code", "known_error": "On alloys and other crystals with few anions or none in our tests, it missed measured formation enthalpies by 0.05 eV per atom and volumes by 1.5% on average. Its competing phases and elements may have used any of our builds. Put on one zero, their energies agreed within 0.13 meV per atom in nine of ten, but about one magnetic run in fifty ended in another state."}, "notes": ["A learned potential took the relaxation's first steps, and DFT finished it. No distortion of lower symmetry was looked for, except any that an order of spins or orbitals brings, so the crystal may be unstable against one.", "The values with spin–orbit coupling rest on a further run, with no atom moved. All the others leave it out. In our tests on six compounds, our DFT code and VASP differed by 0.01 eV per atom on average in the coupling's effect on the formation energy.", "The hull is built from a list of measured and predicted phases of these elements, in the same method. Most of those were relaxed by a learned potential and then loosely by DFT, which in a few left the potential's cell as it was.", "In our tests the cohesive energies of 22 transition metals missed by 0.4 eV per atom on average, and a compound carries its elements' errors in proportion.", "The states at the Fermi level are averaged over about 0.1 eV.", "The formation energy is relative to double hcp La, fcc Ir and grey Sn.", "r²SCAN puts grey tin, the reference for Sn, about 0.1 eV per atom too far below white tin, the metal (against the real difference in Mehl et al., arXiv:2010.07168). So a metal's formation energy can be about 0.1 eV too high for each Sn atom, as our fit to measured intermetallics also finds, with a wide scatter. That changes its energy above the hull only where elemental Sn is a competing phase."], "values": {"formation_energy_eV_per_atom": -0.807, "energy_above_hull_meV_per_atom": 58, "cohesive_energy_eV_per_atom": 5.88, "band_gap_eV": 0.0, "states_at_fermi_level_per_eV_per_atom": 0.72, "unenhanced_sommerfeld_coefficient_mJ_per_K2_per_mol_of_atoms": 1.71, "density_g_per_cm3": 10.9, "volume_Å3_per_atom": 23.8, "magnetic_order": "none", "formation_energy_with_spin_orbit_eV_per_atom": -0.796, "band_gap_with_spin_orbit_eV": 0.0, "states_at_fermi_level_with_spin_orbit_per_eV_per_atom": 0.7, "dimensions_of_bonding": 3, "is_polar": false, "nearest_neighbours_Å": {"Ir–Ir": 2.58, "Ir–Sn": 2.8, "La–Ir": 3.11}, "neighbours": {"La": "6 Ir (2 at 3.11 and 4 at 3.18 Å), 4 Sn (2 at 3.44 and 2 at 3.51 Å) and 5 La (1 at 3.71 and 4 at 3.80 Å)", "Ir": "1 Ir at 2.58 Å, 2 Sn at 2.80 Å and 6 La (2 at 3.11 and 4 at 3.18 Å)", "Sn": "4 Ir at 2.80 Å and 8 La (4 at 3.44 and 4 at 3.51 Å)"}, "lowest_mixture_of_other_formulas": [{"formula": "LaIr2", "space_group": "Fd-3m", "share_of_atoms": 0.4, "formation_energy_eV_per_atom": -0.781, "structure_is_from": "the Materials Project"}, {"formula": "La3IrSn2", "space_group": "Pnma", "share_of_atoms": 0.4, "formation_energy_eV_per_atom": -0.909, "structure_is_from": "Alexandria"}, {"formula": "LaIrSn", "space_group": "P-62m", "share_of_atoms": 0.2, "formation_energy_eV_per_atom": -0.883, "structure_is_from": "the Materials Project"}], "energy_above_that_mixture_meV_per_atom": 46}, "structure": {"cell": {"a": 4.47, "b": 5.961, "c": 8.933}, "sites": [["La", "4i", 0, 0, 0.2925], ["Ir", "4g", 0, 0.2835, 0], ["Sn", "2b", 0, 0.5, 0.5]], "relaxed_in": "r²SCAN", "before_relaxation": {"source": "a guess, made by putting other elements into a known structure and scaling its cell", "space_group": "Immm", "cell": {"a": 4.614, "b": 6.097, "c": 8.719}, "sites": [["La", "4i", 0, 0, 0.2945], ["Ir", "4g", 0, 0.2724, 0], ["Sn", "2b", 0, 0.5, 0.5]]}}, "notes_on_the_results": {"notes": ["The crystal lies 58 meV per atom above another structure of this formula, one from OQMD in space group C2/c. That structure has a formation energy of −0.865 eV per atom and 23.7 Å³ per atom, and is listed with 10 atoms in its primitive cell. On its own mesh of k-points, that structure's gap is zero in r²SCAN.", "No lower state came from starting with parallel or opposed spins."]}, "run_times": {"relaxation_and_ground_state": ["The learned potential PET-MAD, first guess at the structure, which DFT may not use (5 atoms): 14 s on 4 vCPUs (AMD EPYC).", "Our DFT code, r²SCAN single point, 9 runs: from 6 s (5 atoms, 256 k-points, light settings) to 17 s (10 atoms, 128 k-points, spin-polarised, light settings) on 4 vCPUs (AMD EPYC), summing to 1.7 min.", "Our DFT code, r²SCAN single point, 2 runs (10 atoms, 128 k-points, spin-polarised, light settings): 10 s each on 16 vCPUs (AMD EPYC).", "Our DFT code, r²SCAN relaxation (5 atoms, 432 k-points, 6 steps): 22 s on 4 vCPUs (AMD EPYC).", "Our DFT code, r²SCAN single point with band energies (5 atoms, 576 k-points, bands at 300 k-points): 8 s on 16 vCPUs (AMD EPYC).", "Our DFT code, r²SCAN single point with density of states (5 atoms, 256 k-points, 2,048-point k-mesh for the density of states): 32 s on 4 vCPUs (Intel Xeon).", "Our DFT code, r²SCAN+SOC single point with density of states (5 atoms, 256 k-points, 2,048-point k-mesh for the density of states): 21 s on 16 vCPUs (AMD EPYC).", "Together these used 25 vCPU-minutes."]}}